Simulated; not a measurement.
{"formula": "KAl3(SO4)2(OH)6", "space_group": "R-3m", "property": "the elastic constants, and the bulk, shear and Young's moduli", "method": {"name": "small strains, starting from the crystal as relaxed in rVV10", "program": "VASP 6.6.1", "run_in": "rVV10", "as_run": ["VASP strained the relaxed crystal, in rVV10."], "by_quantity": ["bulk modulus: rVV10, Hill's mean"], "in_general": "The cell is strained slightly along each independent direction, its atoms are relaxed, and the elastic constants are read from the stresses, in the ground state's own method and magnetic order. The moduli are Hill's means for a dense polycrystal at 0 K. They say how a perfect crystal gives at first, and nothing of when it yields or breaks. Our DFT code, VASP or ABINIT gives the forces and stresses, and our own scripts fit the constants to them. Outside our DFT code they also relax the atoms, and they correct VASP's stress for its cutoff."}, "notes": ["VASP strained the relaxed crystal, in rVV10."], "structure": {"cell": {"a": 7.048, "c": 17.187}, "sites": [["K", "3a", 0, 0, 0], ["Al", "9d", 0.5, 0, 0.5], ["H", "18h", 0.136, 0.864, 0.5538], ["S", "6c", 0, 0, 0.3061], ["O", "6c", 0, 0, 0.3923], ["O", "18h", 0.1161, 0.8839, 0.7235], ["O", "18h", 0.1263, 0.8737, 0.1397]], "relaxed_in": "rVV10", "starting_structure": "a measured one from the Crystallography Open Database"}, "values": {"bulk_modulus_in_GPa": 69, "shear_modulus_in_GPa": 53, "Young's_modulus_in_GPa": 127}, "notes_on_the_results": {"notes": ["Elastic constants in GPa (atoms relaxed under strains of about 1%, x along a and y in the plane of a and b): C₁₁ = 185, C₁₂ = 49.7, C₁₃ = 31.0, C₃₃ = 80.7, C₄₄ = 48.1, C₁₄ = 4.7.", "A polycrystal, by Hill's mean: bulk modulus 68.8 GPa, shear modulus 53.2 GPa, Young's modulus 127 GPa, Poisson's ratio 0.19."]}, "run_times": {"this_calculation": ["The learned potential PET-OMat, finite-difference Hessian to precondition DFT's relaxation, 5 runs (26 atoms): 12 to 13 s each on 4 vCPUs (AMD EPYC), summing to 63 s.", "VASP, rVV10 relaxation in a fixed cell for the elastic constants, 5 runs (26 atoms, 4×4×4 k-mesh): from 1.7 min (2 steps) to 5.0 min (4 steps) on 32 vCPUs, summing to 18 min.", "Together these used 9.6 vCPU-hours."]}}